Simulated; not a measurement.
{"formula": "K3UO2F5", "space_group": "I4_1/a", "property": "refractive index and optical absorption", "method": {"name": "r²SCAN by independent particles, moved to HSE06's gap, without excitons, local fields, phonons or spin–orbit coupling", "program": "dft", "known_error": "In our tests on 54 crystals with direct gaps over 1.2 eV, it missed the refractive index measured below the gap by 3% on average, while Abbe numbers were about a quarter too high, and absorption near the edge was often only half the measured."}, "notes": ["The onsets share the error of HSE06's gap.", "Coordinates of k are in the reciprocal axes of the conventional cell.", "The remaining notes are on the crystal's structure and ground state.", "Where empty 5f levels set the gap, that in r²SCAN can be far narrower than a hybrid functional's, and we haven't tested it against measurement.", "With spin–orbit coupling a gap in r²SCAN is usually too narrow, so it needn't be nearer the real one than the gap without."], "caution": "Some of these results are doubtful; see the notes after them.", "values": {"refractive_index_at_long_wavelengths": 1.54, "electronic_permittivity": 2.37, "refractive_index_at_589_nm": 1.55, "refractive_index_at_589_nm_by_polarisation": {"across c": 1.57, "along c": 1.51}, "birefringence_at_long_wavelengths": 0.06, "birefringence_at_589_nm": 0.06, "abbe_number": 58, "onset_of_direct_absorption_at_1_per_μm_eV": 6.02, "onset_above_band_gap_eV": 0.85, "onset_of_direct_absorption_at_10_per_μm_eV": 6.16, "direct_absorption_at_589_nm_per_μm": 0, "efficiency_of_an_ideal_solar_cell_0.5_μm_thick_by_direct_absorption_percent": 0.0}, "structure": {"origin_choice": 2, "cell": {"a": 9.123, "c": 18.076}, "sites": [["K", "4a", 0, 0.25, 0.125], ["K", "4b", 0, 0.25, 0.625], ["K", "16f", 0.2127, 0.0144, 0.4861], ["U", "8e", 0, 0.25, 0.3534], ["O", "16f", 0.0479, 0.444, 0.8971], ["F", "8e", 0, 0.25, 0.4799], ["F", "16f", 0.019, 0.3951, 0.253], ["F", "16f", 0.0587, 0.4801, 0.3932]], "relaxed_in": "r²SCAN", "starting_structure": "a measured one from the Crystallography Open Database"}, "ground_state": {"method": "r²SCAN", "program": "dft", "energy_above_hull_meV_per_atom": 0, "magnetic_order": "none"}, "notes_on_the_results": {"notes": ["Every transition is moved up by 2.08 eV, which makes the least direct gap 5.18 eV, as in HSE06. That is also its band gap.", "The transition across r²SCAN's least direct gap, at the zone-boundary point k = (0, 0, 1), is forbidden or nearly so: its Kane energy 2|p|²/m is under 0.01 eV. The first transition at that point whose mean Kane energy is 1 eV or more lies 1.90 eV higher.", "Direct absorption that is under 1 per μm, but can still matter in a thick piece, begins at the least direct gap of 5.18 eV.", "Some polarisation reaches 1 per μm at 5.64 eV, but from 5.69 to 6.01 eV none does, and only at 6.03 eV do they all. By axis, it is first reached at 6.03 eV across c and 5.64 eV along c. In between, the strongest absorption falls back to 0.00 per μm, at 5.80 eV.", "Up to 12 eV, the mean ε₂, smoothed by 0.1 eV, has 6 peaks, of which the lowest in energy and the most prominent are 1.3 at 6.3 eV, 1.9 at 7.0 eV, 3.2 at 8.1 eV and 3.4 at 11.6 eV.", "With an empty 5f shell, the real absorption can begin far under HSE06's gap. UO₃'s begins about 1 eV under it (Wei et al., Chem. Sci. 16, 6744, 2025), and uranyl salts absorb from 2.5 eV (Skrodzki et al., Sci. Rep. 8, 11629, 2018), though our HSE06 gives UO₂F₂ a gap of 5.0 eV. If p, d or f levels of uranium form a band edge, spin–orbit coupling mixes them, which can brighten a weak or forbidden transition, though not one that parity forbids, and can shrink the spread between polarisations. r²SCAN misplaces the f levels of uranium, so the transitions from or to them are unreliable.", "Spin–orbit coupling, which is left out, narrows the least direct gap by 0.42 eV, and may move the onsets by as much.", "A weaker band lies below the main absorption, and the onset at 1 per μm may be either's.", "A uranyl group also absorbs light from about 2.5 eV (Skrodzki et al., 2018, Sci. Rep. 8, 11629), by an excitation within the group, which a band gap leaves out.", "The remaining notes are on the crystal's structure and ground state.", "The ground state's band edges weren't searched for again with spin–orbit coupling, so its gap with that may be too wide."]}, "run_times": {"this_property": ["HSE06 single point with band energies (44 atoms, 9 k-points, bands at 5 k-points): 6.5 min on 16 vCPUs (AMD EPYC).", "r²SCAN single point with independent-particle optics (44 atoms, 3×3×3 k-mesh, 375 bands, k·p interpolation between the k-points): 40 s on 16 vCPUs (AMD EPYC).", "r²SCAN single point with independent-particle optics (44 atoms, 3×3×3 k-mesh, 1 k-point for the optics, 122 empty bands): 28 s on 16 vCPUs (AMD EPYC).", "Together these used 2.0 vCPU-hours."]}}